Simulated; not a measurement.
{"material": "amorphous SiO₂/largely crystalline HfO₂ with an oxide layer of 75% Ti and 25% Lu", "family": "dipole layers between amorphous silica and largely crystalline hafnia", "design": {"dopant": "Ti", "codopant": "Lu", "share": 25}, "added_cations_1e14_per_cm2": {"Lu": 1.81, "Ti": 5.44}, "method": "Learned potentials made this structure. NEP89 quenched the two films, and PET-MAD relaxed them, and then, with every mass set to 25 u, melted the middle of the stack at 5000 K, held it at 3200 K for 4.5 ps, cooled it to 1400 K in 9 ps and then to 100 K, and relaxed it. r²SCAN at 500 eV (PAW, Γ point, dipole correction) then relaxed it for up to 12 steps, towards 0.12 eV/Å. Atoms tagged 0 stayed where the potentials put them, and those tagged 2 moved as one body. The undoped stacks' and crystalline oxides' values were calculated beforehand in the DFT code, with the same PAW files. A threshold shift is the vacuum step of a blank, which is the same stack with a layer of HfO₂, less this stack's.", "check_against_measurements": "This method missed its check: for six elements, differences between mean shifts were 0.32 V off, where 0.25 was allowed and predicting no change gives 0.44. That supports a large change's direction, and not its size. The other quantities are unchecked. No measured shift was compared for Lu. Measured with Ti alone, in other stacks: about +0.25 V for 1 nm of its oxide (Maeng et al., Applied Physics Letters 96, 082905, 2010).", "limits": "There is no silicon channel, gate metal or fixed charge, and the layer was put at the interface by hand. The potentials have no explicit long-range electrostatics. PET-MAD's energies favour large dipoles more than r²SCAN's do, so it probably exaggerates differences between layers. The slab's free faces can set its gap. The melt's height is fixed by an assumed volume for each oxide, which the added thickness mostly repeats.", "note": "This is one small glass. Its step scatters from glass to glass by 0.6 to 1.2 V, depending on the layer, so only the mean of many is a prediction. A state's shares are as the DFT code divides it among the atoms, and another division would give other shares.", "zero_of_the_shifts": "The blank only adds HfO₂ to HfO₂, which should shift nothing, yet its vacuum step lies 0.26 ± 0.05 V from that of the stack with no layer, for an unknown cause. So the zero of these shifts is unsure by about that much, and those from the blank were mostly more negative than the measured ones. This layer's mean shift is negative from the blank and positive from the stack with no layer, so the calculation doesn't show which way it moves a threshold.", "threshold_shift_of_all_cells_V": {"mean": -0.099, "standard_error": 0.064, "cells": 126, "mean_from_the_stack_with_no_layer": 0.167}, "r2SCAN": {"vacuum_step_hafnia_less_silica_eV": -0.87, "slab_gap_eV": 3.33, "highest_filled_state_shares": {"O": 0.96, "Si": 0.0, "Hf": 0.04, "Lu": 0.0, "Ti": 0.0}, "lowest_empty_state_shares": {"O": 0.21, "Si": 0.01, "Hf": 0.02, "Lu": 0.0, "Ti": 0.77}, "threshold_shift_V": -0.723, "largest_force_left_eV_per_angstrom": 0.101, "dopants": {"Lu": {"effective_coordination_number": 5.22, "oxygen_bond_angstrom": 2.201, "share_of_its_oxygens_on_Si": 0.25, "share_of_its_oxygens_on_Hf": 0.62}, "Ti": {"effective_coordination_number": 4.13, "oxygen_bond_angstrom": 1.849, "share_of_its_oxygens_on_Si": 0.42, "share_of_its_oxygens_on_Hf": 0.62}}, "Si_O_Si_bridges": 41, "oxygens_on_one_Si": 14, "O_O_bonds": 0}, "structure_from_the_learned_potentials": {"cell_angstrom": [10.5, 10.5, 29.0], "elements": "O O O Si O O Si O O Si Si Si O O Si Si O Si O Si O Si Si Si O O Si O Si O O O Si Si O O Si O O Si O O Si O O O O O O O O O O Si O Si Si O O Si O O O O O O O O Si O O O O O O O Hf Hf Hf Hf Hf Hf O Hf O Hf O O O O Hf O Hf O O O Hf O O Hf O O O O O O Hf Hf O O O O Hf Hf O O O O O O O O O O Hf O O O O O Hf Hf Hf Hf O Hf O Hf O O O O O Hf O O O Lu Ti Ti Ti O Ti Ti O O O O O O Ti O O Lu O O O", "tags": "10010000100000111011110111110010001010000100001011110011000110000111010121122221211111121222112222112211111121212121211121222121221122221212122111111111111111111111111", "positions_angstrom": [[1.951, 7.779, 14.849], [1.394, 6.51, 7.464], [8.62, 4.161, 5.206], [0.437, 6.455, 11.033], [8.257, 10.079, 8.746], [5.277, 7.773, 5.678], [3.845, 8.242, 6.246], [9.301, 0.424, 6.645], [5.38, 8.144, 10.275], [4.896, 7.31, 8.957], [1.675, 0.043, 8.832], [8.517, 4.153, 8.334], [9.757, 8.275, 7.378], [2.667, 0.768, 7.795], [8.446, 10.152, 10.35], [6.921, 2.406, 11.155], [5.566, 2.246, 12.031], [6.628, 7.547, 6.532], [4.142, 6.028, 9.659], [2.171, 0.291, 12.016], [4.026, 2.092, 9.912], [6.614, 7.919, 11.331], [4.367, 3.67, 6.249], [5.269, 1.321, 15.709], [9.85, 10.353, 11.084], [1.718, 5.487, 10.726], [8.161, 5.205, 11.197], [2.99, 9.522, 12.612], [2.022, 5.938, 6.081], [6.277, 7.185, 8.099], [7.907, 8.699, 10.784], [3.202, 4.806, 6.115], [3.911, 0.792, 6.784], [8.727, 9.536, 7.296], [6.508, 2.644, 9.591], [3.847, 7.892, 7.85], [8.999, 7.308, 16.426], [3.892, 2.138, 5.826], [4.679, 3.568, 7.838], [0.535, 7.675, 8.184], [0.061, 2.708, 6.375], [7.733, 3.706, 11.708], [7.195, 4.681, 5.877], [7.486, 8.92, 6.464], [1.434, 8.998, 8.428], [0.747, 5.16, 5.364], [7.902, 7.884, 15.376], [3.81, 9.864, 6.004], [0.023, 7.148, 9.631], [7.715, 0.962, 11.177], [6.321, 8.64, 12.728], [2.967, 1.699, 12.274], [7.202, 4.192, 7.415], [10.064, 4.243, 6.026], [7.033, 6.336, 11.519], [3.324, 5.584, 11.014], [5.148, 2.332, 8.767], [7.341, 6.294, 5.816], [0.371, 0.977, 8.631], [4.068, 2.555, 11.466], [2.043, 0.101, 10.413], [2.702, 7.331, 5.492], [9.688, 4.899, 7.477], [8.979, 2.593, 8.451], [5.714, 4.137, 5.399], [0.955, 7.533, 12.143], [3.816, 4.138, 11.534], [8.262, 5.04, 9.61], [9.943, 1.676, 7.499], [3.538, 6.619, 12.255], [5.21, 1.019, 7.78], [9.334, 3.316, 16.111], [9.951, 0.818, 23.794], [9.323, 2.149, 13.574], [9.964, 9.592, 20.114], [1.202, 3.212, 21.778], [2.954, 4.629, 22.259], [1.202, 1.966, 23.366], [8.208, 7.211, 23.369], [8.374, 1.697, 15.395], [6.454, 4.63, 22.258], [8.249, 3.076, 19.609], [4.875, 1.208, 17.381], [8.575, 7.978, 19.714], [2.887, 7.052, 20.095], [3.012, 0.321, 18.154], [4.77, 6.454, 18.573], [8.213, 8.46, 21.786], [6.732, 7.086, 19.807], [1.204, 5.739, 21.978], [9.955, 9.875, 22.272], [1.205, 8.461, 21.785], [1.151, 3.043, 19.564], [10.314, 7.046, 19.66], [9.958, 8.507, 23.748], [2.953, 8.509, 23.742], [8.203, 1.964, 23.364], [2.952, 3.262, 23.734], [6.213, 5.943, 16.655], [4.665, 7.122, 16.549], [9.952, 3.26, 23.739], [4.703, 0.491, 21.975], [7.94, 4.302, 18.17], [8.108, 9.403, 18.329], [6.204, 9.686, 20.143], [2.15, 7.546, 17.752], [4.778, 8.11, 19.774], [2.896, 5.651, 18.602], [4.705, 5.743, 21.97], [1.238, 4.411, 17.966], [6.451, 3.26, 23.73], [2.056, 1.921, 17.331], [2.951, 9.877, 22.268], [6.438, 0.073, 18.348], [2.958, 6.066, 23.787], [6.382, 4.336, 20.115], [8.205, 0.487, 21.979], [6.454, 2.368, 15.39], [1.176, 9.881, 18.244], [9.986, 1.811, 19.118], [2.953, 0.821, 23.79], [3.326, 5.681, 16.432], [1.201, 0.489, 21.981], [4.701, 3.217, 21.775], [6.453, 9.878, 22.267], [7.956, 1.151, 17.392], [6.455, 6.067, 23.786], [4.871, 9.058, 17.914], [8.209, 3.212, 21.777], [8.206, 5.74, 21.975], [9.721, 0.112, 17.978], [4.766, 2.927, 19.716], [4.702, 1.967, 23.36], [4.706, 7.213, 23.365], [9.954, 6.065, 23.791], [9.955, 4.627, 22.263], [5.985, 10.381, 15.472], [1.205, 7.212, 23.37], [3.034, 1.776, 19.652], [6.456, 8.509, 23.739], [3.118, 9.618, 19.984], [4.704, 8.465, 21.783], [6.451, 0.82, 23.788], [1.292, 8.35, 19.696], [9.648, 5.671, 11.666], [5.136, 7.974, 14.878], [9.952, 6.088, 15.915], [1.537, 1.307, 15.19], [6.648, 8.906, 14.489], [9.472, 0.568, 12.832], [1.451, 8.575, 16.412], [6.469, 1.784, 19.527], [0.148, 4.422, 16.293], [2.471, 7.853, 13.084], [9.984, 4.112, 20.176], [8.304, 6.891, 17.856], [0.919, 0.438, 13.105], [8.323, 10.366, 14.042], [2.517, 10.054, 16.149], [2.807, 4.322, 20.164], [6.784, 5.709, 18.368], [1.4, 3.581, 15.256], [3.867, 1.86, 15.096], [3.278, 3.543, 16.327], [10.19, 0.701, 16.079], [10.076, 8.538, 16.733], [4.269, 3.972, 18.143]]}, "structure_after_r2SCAN": {"cell_angstrom": [10.5, 10.5, 29.0], "elements": "O O O Si O O Si O O Si Si Si O O Si Si O Si O Si O Si Si Si O O Si O Si O O O Si Si O O Si O O Si O O Si O O O O O O O O O O Si O Si Si O O Si O O O O O O O O Si O O O O O O O Hf Hf Hf Hf Hf Hf O Hf O Hf O O O O Hf O Hf O O O Hf O O Hf O O O O O O Hf Hf O O O O Hf Hf O O O O O O O O O O Hf O O O O O Hf Hf Hf Hf O Hf O Hf O O O O O Hf O O O Lu Ti Ti Ti O Ti Ti O O O O O O Ti O O Lu O O O", "tags": "10010000100000111011110111110010001010000100001011110011000110000111010121122221211111121222112222112211111121212121211121222121221122221212122111111111111111111111111", "positions_angstrom": [[2.146, 7.486, 14.698], [1.394, 6.51, 7.464], [8.62, 4.161, 5.206], [0.452, 6.407, 10.993], [8.257, 10.079, 8.746], [5.277, 7.773, 5.678], [3.845, 8.242, 6.246], [9.301, 0.424, 6.645], [5.388, 8.085, 10.306], [4.896, 7.31, 8.957], [1.675, 0.043, 8.832], [8.517, 4.153, 8.334], [9.757, 8.275, 7.378], [2.667, 0.768, 7.795], [8.4, 10.101, 10.346], [6.932, 2.35, 11.131], [5.584, 2.238, 12.025], [6.628, 7.547, 6.532], [4.147, 5.986, 9.591], [2.291, 0.193, 11.988], [4.035, 2.045, 9.904], [6.661, 7.838, 11.317], [4.367, 3.67, 6.249], [5.497, 1.008, 15.718], [9.819, 10.312, 11.063], [1.724, 5.437, 10.661], [8.195, 5.137, 11.203], [3.167, 9.439, 12.514], [2.022, 5.938, 6.081], [6.277, 7.185, 8.099], [7.938, 8.598, 10.701], [3.202, 4.806, 6.115], [3.911, 0.792, 6.784], [8.727, 9.536, 7.296], [6.504, 2.66, 9.583], [3.847, 7.892, 7.85], [9.205, 6.919, 16.207], [3.892, 2.138, 5.826], [4.679, 3.568, 7.838], [0.535, 7.675, 8.184], [0.061, 2.708, 6.375], [7.802, 3.617, 11.681], [7.195, 4.681, 5.877], [7.486, 8.92, 6.464], [1.434, 8.998, 8.428], [0.747, 5.16, 5.364], [8.134, 7.504, 15.13], [3.81, 9.864, 6.004], [0.014, 7.112, 9.609], [7.606, 0.862, 11.107], [6.45, 8.594, 12.709], [3.007, 1.633, 12.267], [7.202, 4.192, 7.415], [10.064, 4.243, 6.026], [7.059, 6.256, 11.539], [3.331, 5.517, 10.93], [5.148, 2.332, 8.767], [7.341, 6.294, 5.816], [0.371, 0.977, 8.631], [4.088, 2.508, 11.454], [2.061, 0.065, 10.401], [2.702, 7.331, 5.492], [9.688, 4.899, 7.477], [8.979, 2.593, 8.451], [5.714, 4.137, 5.399], [0.99, 7.517, 12.061], [3.801, 4.084, 11.492], [8.26, 5.031, 9.61], [9.943, 1.676, 7.499], [3.603, 6.555, 12.153], [5.21, 1.019, 7.78], [9.618, 3.003, 16.068], [10.105, 0.356, 23.57], [9.4, 1.943, 13.557], [10.088, 9.153, 19.88], [1.356, 2.749, 21.554], [3.109, 4.166, 22.036], [1.356, 1.504, 23.142], [8.362, 6.748, 23.145], [8.553, 1.45, 15.416], [6.608, 4.167, 22.035], [8.42, 2.598, 19.325], [5.029, 0.958, 17.357], [8.692, 7.561, 19.462], [3.039, 6.628, 19.886], [3.195, -0.077, 18.057], [4.912, 6.122, 18.311], [8.367, 7.998, 21.563], [6.877, 6.636, 19.554], [1.358, 5.277, 21.755], [10.109, 9.412, 22.048], [1.36, 7.998, 21.562], [1.335, 2.633, 19.336], [10.436, 6.635, 19.419], [10.112, 8.044, 23.525], [3.107, 8.046, 23.518], [8.357, 1.501, 23.14], [3.106, 2.799, 23.511], [6.334, 5.622, 16.388], [4.775, 6.788, 16.344], [10.106, 2.797, 23.516], [4.857, 0.028, 21.752], [7.979, 3.849, 17.911], [8.251, 9.02, 18.054], [6.41, 9.213, 19.921], [2.319, 7.15, 17.542], [4.929, 7.716, 19.56], [3.068, 5.244, 18.401], [4.859, 5.281, 21.747], [1.425, 4.077, 17.742], [6.605, 2.798, 23.506], [2.231, 1.589, 17.23], [3.106, 9.414, 22.044], [6.619, -0.29, 18.186], [3.112, 5.604, 23.564], [6.512, 3.912, 19.894], [8.36, 0.024, 21.756], [6.626, 2.113, 15.396], [1.353, 9.481, 18.086], [10.253, 1.354, 19.018], [3.107, 0.358, 23.567], [3.48, 5.317, 16.162], [1.355, 0.026, 21.757], [4.855, 2.754, 21.552], [6.607, 9.415, 22.044], [8.212, 0.982, 17.501], [6.609, 5.604, 23.563], [4.938, 8.77, 17.76], [8.363, 2.749, 21.554], [8.36, 5.277, 21.752], [9.909, -0.294, 17.878], [4.949, 2.525, 19.497], [4.856, 1.504, 23.136], [4.86, 6.75, 23.142], [10.108, 5.602, 23.568], [10.109, 4.164, 22.04], [6.384, 10.118, 15.718], [1.359, 6.749, 23.146], [3.21, 1.358, 19.523], [6.61, 8.046, 23.516], [3.255, 9.187, 19.82], [4.858, 8.003, 21.56], [6.605, 0.358, 23.564], [1.434, 7.897, 19.499], [9.688, 5.609, 11.652], [5.338, 7.869, 14.834], [10.195, 5.756, 15.645], [1.704, 0.975, 15.174], [6.902, 8.684, 14.466], [9.617, 0.356, 12.856], [1.613, 8.239, 16.277], [6.617, 1.336, 19.455], [0.44, 4.117, 16.079], [2.547, 7.778, 12.952], [10.122, 3.68, 19.912], [8.48, 6.463, 17.6], [1.042, 0.213, 13.081], [8.457, 10.133, 14.043], [2.692, 9.712, 16.032], [2.98, 3.908, 19.937], [6.901, 5.29, 18.102], [1.658, 3.216, 15.056], [4.112, 1.406, 14.989], [3.547, 3.194, 16.116], [10.317, 0.352, 15.978], [10.242, 8.166, 16.567], [4.47, 3.649, 17.94]]}, "run_times": ["melt and quench of 2 cells with the learned potential PET-MAD, 64 runs (167 atoms): 2,076 to 5,847 s each on 4 vCPUs (AMD EPYC, Intel Xeon).", "r²SCAN relaxation, 128 runs (167 atoms): 122 to 1,165 s each on 16 vCPUs (AMD EPYC, Intel Xeon).", "HSE06 single point, 4 runs (167 atoms): 754 to 1,381 s each on 16 vCPUs (Intel Xeon)."]}